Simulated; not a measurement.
{"fragment": "Ta(NH2)Cl4", "formula": "TaH2NCl4", "face": "ε-TaN(10-11)", "about": "Part of a network of reactions for the thermal atomic layer deposition of TaN on itself. The slab was cut from the crystal at rev-vdW-DF2's lattice (a = 5.210, c = 2.913 Å), and is 9.2 Å thick, with its lowest 58% of atoms held and N outermost. In rev-vdW-DF2 it had the lowest surface energy of 12 endings with the film's own formula, of 4 low-index faces that aren't polar, each in its smallest cell. In rev-vdW-DF2's tests of this slab with Cl, CO and an adatom, a finer k-mesh than the energies' moved an energy of adsorption by up to 0.02 eV (0.7%), a wider cell (where the site was the same) by 0.006 eV (0.3%), and more held layers by 0.03 eV (1.1%), where the percentages are of those energies' mean size. Vibrations are taken on a rigid slab, so by the reduced mass the stretch of a bond to one of its N, other than H's, can be a quarter or more too low. The film is taken to be this form of the crystal, though it may grow in another, or be amorphous.", "method": "Plane-wave PAW DFT. rev-vdW-DF2 made the structures and vibrations, from starts that learned potentials proposed, and r²SCAN+rVV10, optB88-vdW and RPBE are single points on those structures. optB88-vdW is close kin to rev-vdW-DF2, so their agreement shows little, and RPBE has no dispersion, so it binds large fragments too weakly. A star marks what is adsorbed. Each fragment is alone in its cell on a clean face, where a film that grows is crowded and rough. Energies are electronic, with no zero-point energy unless they say so. The slab is Ta48N48, with its lowest 56 atoms held, in a cell of 1.12 nm² by 27.5 Å, with a dipole correction. Its k-mesh is 2×2 shifted for structures and 3×3 shifted for energies, which are extrapolated from a Gaussian smearing of 0.2 eV. Each energy had a search for lower electronic states. rev-vdW-DF2's also tested for a magnet, and the other methods have spin only where it found one. Free molecules and solids were relaxed in rev-vdW-DF2 too, in cells and meshes of their own, and each method has one cutoff for them and the slab. Atoms count as bonded within 1.22 times the sum of their covalent radii plus 0.1 Å, and hollows of different stacking aren't told apart. Wavenumbers are with the slab held still, so by the reduced mass the stretch of a bond to one of its atoms is too low, by up to about half where that atom is much the lighter.", "search": "The learned potential PET-MAD relaxed 112 starts, which were made by docking it at random sites. It then tried 96 changes to the lowest. Another learned potential relaxed 144 more starts. DFT relaxed 5 of the proposed structures.", "known_errors": ["Against 9 binding energies of H, O and small molecules on Ru, Rh and Ir, derived from measurements, the mean absolute error was 0.33 eV (29% of the mean size) in rev-vdW-DF2, 0.49 (43%) in r²SCAN+rVV10, 0.33 (29%) in optB88-vdW and 0.29 (25%) in RPBE. In rev-vdW-DF2, all of them were too strong. RPBE's error is mostly that of NH₃ and two alkanes, which it binds too weakly or not at all. In rev-vdW-DF2, 7 differences between them of over 0.2 eV (0.61 on average) were 25% off, and 100% had the right sign. So rev-vdW-DF2 missed our pass mark (0.2 eV and 25%, with differences under 50% off and 85% right in sign). Trends between faces are barely tested. No measured case had a halogen, a precursor or a large ligand, or was on Mo or a compound.", "In all 26 whole reactions that were checked against tabulated enthalpies (of metal halides, carbonyls and RuO₄), all four methods put the way from the gaseous precursor to the film too far uphill, by a mean 1.6 to 1.9 eV a molecule (47% to 57% of the mean size). Their spread doesn't show this error, and how it's shared among the steps is unknown.", "A random 75 early fragments were searched again, about three times as hard and from another seed. In rev-vdW-DF2 that found a state over 0.1 eV lower (3% of a mean formation energy) in 6 of them, by at most 0.8 eV. The larger ones among them had had about 50 to 65 starts on PET-MAD, where later ones have 112."], "first_starts_that_became_something_else_on_PET-MAD": {"Ta(NH2)Cl3* + Cl*": 70, "Ta(NH2)Cl2* + 2 Cl*": 12, "TaCl4* + NH2*": 5, "TaCl3* + NH2* + Cl*": 1}, "formation_energy_eV": {"reaction": "Ta(solid) + 4 HCl(g) + NH3(g) → Ta(NH2)Cl4* + 2.5 H2(g)", "rev-vdW-DF2": -8.32, "r²SCAN+rVV10": -8.95, "optB88-vdW": -8.67, "RPBE": -5.9, "range": "3.05 eV, 38% of their mean size (0.63 eV without RPBE)", "signs": "agree"}, "in_rev-vdW-DF2": {"bonded": "Ta to 2 N and 3 Ta; Cl to 1 Ta (×3); N to 2 Ta", "bonds_to_the_slab_Å": {"Ta1–N(s)": [2.0, 2.22], "Ta1–Ta(s)": [2.95, 3.0, 3.03], "Cl2–Ta(s)": [2.62], "Cl4–Ta(s)": [2.47], "Cl5–Ta(s)": [2.52], "N6–Ta(s)": [2.17, 2.32]}, "own_bonds_Å": {"Ta1–Cl2": 2.64, "Ta1–Cl3": 2.37, "Ta1–Cl4": 2.5, "Ta1–Cl5": 2.6, "N6–H7": 1.02, "N6–H8": 1.03}, "bader_charge_e": -0.94, "bader_charges_e": {"Ta1": 1.98, "Cl2": -0.61, "Cl3": -0.59, "Cl4": -0.58, "Cl5": -0.58, "N6": -1.34, "H7": 0.37, "H8": 0.4}, "work_function_eV": {"clean": 4.28, "with_it": 5.06}, "d_band_centre_of_the_bonded_atoms_when_clean_eV": 0.92, "largest_move_of_a_slab_atom_Å": 0.14, "wavenumbers_cm-1": "66 68 86 107 120 145 156 164 183 206 211 235 252 262 286 329 341 442 551 746 885 1447 3233 3390", "poses_and_their_eV_above_it_on_the_structures_mesh": [["Ta to 2 N and 3 Ta; Cl to 1 Ta (×3); N to 2 Ta", 0.0], ["Ta to 1 N and 4 Ta; Cl to 1 Ta (×2); N to 1 Ta", 0.27], ["Ta to 1 N and 3 Ta; Cl to 1 Ta (×2); N to 1 Ta", 0.34], ["Ta to 1 N and 2 Ta; Cl to 1 Ta; Cl to 2 Ta; N to 2 Ta", 0.61]], "structure_Å": "Ta1 0.00 0.00 1.20; Cl2 0.44 2.54 1.77; Cl3 -1.01 -0.05 3.33; Cl4 2.38 0.02 1.96; Cl5 0.53 -2.50 1.71; N6 -2.32 1.57 0.75; H7 -3.00 0.98 1.24; H8 -1.71 2.00 1.47; Ta(s) -1.71 0.52 -1.22; Ta(s) 0.32 -2.17 -0.78; N(s) 0.36 1.04 -0.73; Ta(s) 2.49 0.41 -0.47; N(s) -1.29 -1.08 0.12; Ta(s) 0.28 3.13 -0.78; Ta(s) -2.99 3.20 -0.52"}, "doubts": ["Some of these results are doubtful; see the notes after them."], "notes_on_the_results": {"doubts": ["It is 0.27 eV higher in rev-vdW-DF2 in the lowest pose found with no bond past the usual limit.", "In DFT 1 of its 5 starts didn't stay whole, and the lowest of those became Ta(NH2)Cl3* + Cl*, so this minimum may be a high and short-lived one, whose energy is no guide to how strongly the face binds it."]}, "run_times": ["a search for a fragment's poses with the learned potential PET-MAD (104 atoms): 694 s on 16 vCPUs (AMD EPYC).", "relaxations with a learned potential, and not DFT (104 atoms): 41 s on one shared H100.", "rev-vdW-DF2 relaxation of a slab, 6 runs (96 to 104 atoms): 72 to 702 s each on 16 vCPUs (AMD EPYC, Intel Xeon).", "rev-vdW-DF2 single point on a slab, with a search for lower electronic states, 3 runs (96 to 104 atoms): 88 to 674 s each on 16 vCPUs (AMD EPYC, Intel Xeon).", "r²SCAN+rVV10 single point on a slab, with a search for lower electronic states, 2 runs (96 to 104 atoms): 280 to 310 s each on 16 vCPUs (AMD EPYC).", "optB88-vdW single point on a slab, with a search for lower electronic states, 2 runs (96 to 104 atoms): 127 to 165 s each on 16 vCPUs (AMD EPYC, Intel Xeon).", "RPBE single point on a slab, with a search for lower electronic states, 2 runs (96 to 104 atoms): 103 to 161 s each on 16 vCPUs (Intel Xeon).", "rev-vdW-DF2 force constants of an adsorbate by finite differences in the DFT code, 2 runs (104 atoms): 583 to 1,332 s each on 16 vCPUs (AMD EPYC, Intel Xeon)."]}